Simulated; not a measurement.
{"formula": "Ca2ZnMoO6", "space_group": "R3", "property": "lattice thermal conductivity", "of": {"temperature_K": 300}, "method": {"name": "the phonons' Boltzmann equation with three-phonon, four-phonon and isotope scattering, and wave-like tunnelling between branches, on forces from r²SCAN", "program": "The DFT code, phono3py 4.13 and FourPhonon 1.3, with our own scripts for the force constants", "known_error": "In our test of r²SCAN near 300 K on 7 crystals with such strongly damped phonons, it was typically a factor of 1.4 from the measured value, and mostly too low."}, "notes": ["The crystal is taken as perfectly ordered, and any mixing of its elements on one kind of site, as in a solid solution, would usually lower the conductivity, and greatly if their masses differ widely.", "The conductivity is a mean over directions, for the perfect lattice as it is at 0 K, whether or not that survives to this temperature.", "The force constants were fitted to the forces in 142 randomly displaced supercells, with Born charges found by perturbation theory with r²SCAN.", "The strongest bonds set the cubic forces' share, which says little of a loosely held atom.", "The carriers' medians are weighted by the heat that each mode carries, and that of the free path needn't be the product of the other two. These medians follow whichever modes still carry the heat, so more scattering can raise them.", "Branches are counted from the lowest at each wavevector.", "The phonons' mesh has 729 wavevectors, and a listed mode's share of the heat is that of all its equivalent wavevectors together. The modes nearest Γ also stand for the longer waves that the mesh misses, so their shares, and those of the lowest frequencies, depend on the mesh.", "Tunnelling between branches is in the conductivity, and is left out of the shares of the heat and of the medians.", "An element's sites are numbered in the order in which the structure lists them.", "Wavevectors q are in the reciprocal axes of the conventional cell.", "The remaining notes are on the crystal's structure and ground state.", "The gap in r²SCAN is typically 20 to 30% too narrow, by our tests."], "caution": "Some of these results are doubtful; see the notes after them.", "values": {"conductivity_W_per_m_K": 3.0, "conductivity_by_axis_W_per_m_K": {"a": 3.0, "b": 3.0, "c": 2.8}, "isotopically_pure_conductivity_W_per_m_K": 3.0, "conductivity_in_100_nm_grains_W_per_m_K": 2.4, "conductivity_by_axis_within_one_100_nm_grain_W_per_m_K": {"a": 2.5, "b": 2.5, "c": 2.2}, "frequency_below_which_heat_is_carried_in_100_nm_grains_cm-1": {"50%": 73, "90%": 213}, "percent_of_heat_by_the_lowest_three_branches_in_100_nm_grains": 72, "lattice_thermal_diffusivity_mm2_per_s": 1.1, "isochoric_heat_capacity_MJ_per_m3_K": 2.77, "heat_carriers": {"median_free_path_nm": 14, "median_speed_km_per_s": 3.0, "median_lifetime_ps": 4.4, "percent_of_heat_capacity_that_carries_half_the_heat": 0.7}, "frequency_below_which_heat_is_carried_cm-1": {"50%": 69, "90%": 185}, "percent_of_heat_by_frequency_cm-1": {"0 to 50": 25, "50 to 100": 48, "100 to 150": 13, "150 to 200": 6, "200 to 250": 2, "250 to 300": 1, "300 to 350": 1, "over 350": 4}, "percent_of_heat_by_branch": {"1": 20, "2": 31, "3": 26, "4": 3, "5": 3, "6": 2, "7 to 30": 15}, "modes_that_carry_the_most_heat": [{"branch": 3, "at": "q = (1/9, 0, 0)", "equivalent_wavevectors": 6, "frequency_cm-1": 55, "speed_km_per_s": 6.9, "lifetime_ps": 7.9, "percent_of_heat": 7.6}, {"branch": 3, "at": "q = (0, 0, 1/3)", "equivalent_wavevectors": 2, "frequency_cm-1": 51, "speed_km_per_s": 6.0, "lifetime_ps": 18, "percent_of_heat": 5.2}, {"branch": 2, "at": "q = (1/9, 0, 0)", "equivalent_wavevectors": 6, "frequency_cm-1": 26, "speed_km_per_s": 3.4, "lifetime_ps": 22, "percent_of_heat": 5.2}, {"branch": 3, "at": "q = (0, 1/9, 1/3)", "equivalent_wavevectors": 6, "frequency_cm-1": 70, "speed_km_per_s": 6.0, "lifetime_ps": 4.8, "percent_of_heat": 3.2}, {"branch": 2, "at": "q = (1/9, 0, 1/3)", "equivalent_wavevectors": 6, "frequency_cm-1": 40, "speed_km_per_s": 3.4, "lifetime_ps": 14, "percent_of_heat": 3.2}, {"branch": 2, "at": "q = (0, 1/9, 1/3)", "equivalent_wavevectors": 6, "frequency_cm-1": 42, "speed_km_per_s": 3.3, "lifetime_ps": 15, "percent_of_heat": 3.1}, {"branch": 3, "at": "q = (1/9, 0, 1/3)", "equivalent_wavevectors": 6, "frequency_cm-1": 73, "speed_km_per_s": 6.0, "lifetime_ps": 4.5, "percent_of_heat": 3.1}, {"branch": 1, "at": "q = (0, 1/9, 1/3)", "equivalent_wavevectors": 6, "frequency_cm-1": 39, "speed_km_per_s": 3.3, "lifetime_ps": 15, "percent_of_heat": 3.0}], "heat_capacity_weighted_anharmonic_linewidth_percent_of_frequency": 4.4, "cubic_forces_at_classical_thermal_displacements_percent_of_harmonic": 16, "four_phonon_percent_of_heat_carrying_phonons_scattering": 8, "tunnelling_percent_of_conductivity": 18}, "structure": {"cell": {"a": 5.5, "c": 13.538}, "sites": [["Ca", "3a", 0, 0, 0], ["Ca", "3a", 0, 0, 0.4985], ["Zn", "3a", 0, 0, 0.7377], ["Mo", "3a", 0, 0, 0.2305], ["O", "9b", 0.0098, 0.4242, 0.9681], ["O", "9b", 0.0926, 0.7329, 0.8063]], "relaxed_in": "r²SCAN", "starting_structure": "a calculated one from the Alexandria database"}, "ground_state": {"method": "r²SCAN", "program": "dft", "energy_above_hull_meV_per_atom": 56, "magnetic_order": "none"}, "notes_on_the_results": {"notes": ["The conductivity would be 8% higher without four-phonon scattering, and unchanged in the relaxation-time approximation.", "Our own correction for the longest sound waves, which phono3py's mesh samples poorly, gives 13% of the conductivity.", "The grains' walls are taken to scatter every phonon. The conductivity in grains includes 0.55 W/(m K) of tunnelling, which was calculated again with the walls' scattering added to the modes' widths. The values by axis within one grain include tunnelling.", "Tunnelling isn't calculated again for the mean values without four-phonon scattering and with one isotope of each element, but is held at 0.54 W/(m K).", "By the fitted force constants, the lowest optical mode at Γ is 139 cm⁻¹, with 79% of its kinetic energy on O (52% on O1 and 27% on O2) and 12% on Ca; and the lowest mode of the waves that double the cell, at q = (1/2, 0, 1/2), is 77 cm⁻¹, with 34% of its kinetic energy on Ca (21% on Ca1 and 13% on Ca2), 32% on O (23% on O1) and 29% on Mo. A mode can be low because its atoms are heavy, so these shares needn't show which atom is held most loosely.", "At 300 K its phonons are strongly damped. Heat then also shifts their frequencies, which is left out, and can change the value by a third or more.", "A separate calculation of its harmonic spectrum, by frozen waves, found no imaginary mode at its own wavevectors."]}, "run_times": {"this_property": ["Drawing of randomly displaced supercells: 2 s on 4 vCPUs (AMD EPYC).", "r²SCAN single point, 144 runs: from 8 s (30 atoms, 12 k-points) to 52 s (50 atoms, 9 k-points) on 4 vCPUs, summing to 47 min.", "r²SCAN single point, 2 runs (50 atoms, 12 k-points): 7 to 8 s each on 16 vCPUs (AMD EPYC).", "r²SCAN DFPT permittivity and Born charges with their ground state (10 atoms, 5×5×5 k-mesh, further k-points of its own for the field's response): 12 s on 16 vCPUs (AMD EPYC).", "phono3py and FourPhonon, phonon Boltzmann transport with three-phonon scattering and randomly sampled four-phonon processes, after a fit of force constants to given forces (10 atoms, 729 three-phonon q-points): 3.3 min on 16 vCPUs (Intel Xeon).", "Together these used 4.1 vCPU-hours."]}}